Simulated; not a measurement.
{"step": "HfCpN* → HfN* + (Cp)*", "abbreviations": {"Cp": "cyclopentadienyl, C5H5"}, "face": "HfN(100)", "about": "Part of a network of reactions for the thermal atomic layer deposition of HfN on itself. The slab was cut from the crystal at rev-vdW-DF2's lattice (a = 4.529 Å), and is 6.9 Å thick, with its lowest 50% of atoms held and Hf and N outermost. In rev-vdW-DF2 it had the lowest surface energy of 6 endings with the film's own formula, of 6 low-index faces that aren't polar, each in its smallest cell. In rev-vdW-DF2's tests of this slab with Cl, CO and an adatom, a finer k-mesh than the energies' moved an energy of adsorption by up to 0.02 eV (1.1%), a wider cell (where the site was the same) by 0.01 eV (0.6%), and more held layers by 0.07 eV (3.0%), where the percentages are of those energies' mean size. Its low work function can bring the program's warning of density in the vacuum, but 7.5 Å more vacuum moved the energies of NH₃, NH₂ and Br by at most 0.001 eV (0.1% of their binding). Vibrations are taken on a rigid slab, so by the reduced mass the stretch of a bond to one of its N, other than H's, can be a quarter or more too low.", "method": "Plane-wave PAW DFT in our DFT code. rev-vdW-DF2 made the structures and vibrations, from starts that learned potentials proposed, and r²SCAN+rVV10, optB88-vdW and RPBE are single points on those structures. optB88-vdW is close kin to rev-vdW-DF2, so their agreement shows little, and RPBE has no dispersion, so it binds large fragments too weakly. A star marks what is adsorbed. Each fragment is alone in its cell on a clean face, where a film that grows is crowded and rough. Energies are electronic, with no zero-point energy unless they say so. The slab is Hf40N40, with its lowest 40 atoms held, in a cell of 1.03 nm² by 25 Å, with a dipole correction. Its k-mesh is 2×2 shifted for structures and 3×3 for energies, which are extrapolated from a Gaussian smearing of 0.2 eV. Each energy had a search for lower electronic states. rev-vdW-DF2's also tested for a magnet, and the other methods have spin only where it found one. Wavenumbers are with the slab held still, so by the reduced mass the stretch of a bond to one of its atoms is too low, by up to about half where that atom is much the lighter. Reactants and products are each at their lowest found, and apart, from runs that aren't among those timed here. Atoms count as bonded within 1.22 times the sum of their covalent radii plus 0.1 Å, and hollows of different stacking aren't told apart.", "search": "The learned potential PET-MAD began 32 scans, and refined the lowest, which it also tried at 24 other places. Another learned potential climbed from 32 copies of the lowest tops. DFT tried 3 of the lowest paths, and a lower one may exist. Moves between sites and conformers are taken to be faster than the step. One calculator jumped between all these structures, which is the likely cause of any warning on its trajectory's energy.", "known_errors": ["Against 15 barriers of small molecules on Ru, Rh, Ir and NiAl, derived from measurements (three are those of functionals that match molecular beams, one of them RPBE), the mean absolute error was 0.41 eV (46% of the mean size) in rev-vdW-DF2, 0.50 (55%) in r²SCAN+rVV10, 0.35 (39%) in optB88-vdW and 0.16 (18%) in RPBE. On average rev-vdW-DF2 put the 7 from the gas 0.56 eV (77%) too low, the 5 splittings on the surface 0.29 eV (31%) too low and the 3 recombinations 0.28 eV (22%) too high. In rev-vdW-DF2, 29 differences between them of over 0.2 eV (0.87 on average) were 58% off, and 86% had the right sign. So rev-vdW-DF2 missed our pass mark (0.2 eV and 25%, with differences under 50% off and 85% right in sign). RPBE met it. Trends between faces are barely tested. No measured case had a halogen, a precursor or a large ligand, or was on Mo or a silicide.", "In all 26 whole reactions that were checked against tabulated enthalpies (of metal halides, carbonyls and RuO₄), all four methods put the way from the gaseous precursor to the film too far uphill, by a mean 1.6 to 1.9 eV a molecule (47% to 57% of the mean size). Their spread doesn't show this error, and how it's shared among the steps is unknown.", "A random 162 steps were searched again on PET-MAD alone, about three times as hard and from another seed. In rev-vdW-DF2 its top was over 0.1 eV lower (about 14% of a typical barrier) in 24, and that much higher in 11. Only 10 of the lower ones were converged saddles that lead to the products, and those were at most 0.5 eV lower.", "As a test of the program alone, VASP made r²SCAN+rVV10 single points on the same structures for 1099 steps of smaller fragments without spin. Its barriers differed from our DFT code's by a mean 0.004 eV (0.6% of their mean size), and by at most 0.03."], "outcome": "The top is a saddle that was converged on DFT's forces, with a negative curvature along its mode. DFT relaxations from its two sides gave the structures before and after it. Those could stop at 0.05 eV/Å, so either may be a shelf and no true minimum. It's the highest point of a path of several stages, not all of which DFT followed.", "top_above_the_reactants_eV": {"rev-vdW-DF2": 0.86, "r²SCAN+rVV10": 0.92, "optB88-vdW": 0.82, "RPBE": 1.25, "range": "0.43 eV, 45% of their mean size (0.10 eV without RPBE)"}, "reaction_energy_eV": {"rev-vdW-DF2": 0.52, "r²SCAN+rVV10": 0.59, "optB88-vdW": 0.46, "RPBE": 0.77, "range": "0.31 eV, 53% of their mean size (0.13 eV without RPBE)", "signs": "agree"}, "rates": {"about": "By transition-state theory, at kT/h over the highest in free energy of the top and the two sides, with no tunnelling, diffusion or count of equivalent paths. Where two fragments meet, a constant is per site, and is to be multiplied by both coverages. The adsorbate's atoms vibrate harmonically on a rigid slab, with imaginary modes and those under 50 cm⁻¹ raised to that, which understates the entropy of what is loosely bound.", "°C": [200, 300, 400], "forward": {"rev-vdW-DF2_zero_point_change_to_the_top_eV": -0.07, "rev-vdW-DF2_prefactor_over_the_top_at_300_°C_per_s": "2.1e+12", "log10_rate_constant_per_s": {"rev-vdW-DF2": [3.8, 5.3, 6.4], "r²SCAN+rVV10": [3.3, 4.9, 6.0], "optB88-vdW": [4.3, 5.8, 6.8], "RPBE": [-0.3, 1.9, 3.5], "range": [4.6, 3.9, 3.3], "range_without_RPBE": [1.0, 0.9, 0.8]}}, "backward": {"rev-vdW-DF2_zero_point_change_to_the_top_eV": -0.03, "rev-vdW-DF2_prefactor_over_the_top_at_300_°C_per_s": "6.9e+11", "log10_rate_constant_per_s": {"rev-vdW-DF2": [8.5, 9.1, 9.5], "r²SCAN+rVV10": [8.7, 9.2, 9.6], "optB88-vdW": [8.4, 9.0, 9.4], "RPBE": [7.1, 7.9, 8.5], "range": [1.6, 1.3, 1.1], "range_without_RPBE": [0.3, 0.2, 0.2]}}}, "in_rev-vdW-DF2": {"apart": {"HfCpN*": "Hf to 4 Hf and 1 N; C to 1 Hf; N to 1 Hf", "HfN*": "Hf to 4 Hf and 1 N; N to 1 Hf", "(Cp)*": "C to 1 Hf (×2)"}, "along_the_path": {"before": {"eV_against_the_top_on_the_structures_mesh": -0.09, "parting_Hf1–C6_Å": 2.51, "bonded": "Hf to 4 Hf and 1 N; C to 1 Hf (×3); N to 1 Hf"}, "top": {"eV_against_the_top_on_the_structures_mesh": 0.0, "parting_Hf1–C6_Å": 2.98, "bonded": "Hf to 4 Hf and 1 N; C to 1 Hf (×2); N to 1 Hf"}, "after": {"eV_against_the_top_on_the_structures_mesh": -0.23, "parting_Hf1–C6_Å": 3.89, "bonded": "Hf to 4 Hf and 1 N; C to 1 Hf (×4); N to 1 Hf"}}, "at_the_top": {"bonds_to_the_slab_Å": {"Hf1–N(s)": [2.13], "Hf1–Hf(s)": [2.98, 3.15, 3.18, 3.25], "C6–Hf(s)": [2.56], "C8–Hf(s)": [2.81], "N12–Hf(s)": [2.01]}, "own_bonds_Å": {"C2–C4": 1.41, "C4–C6": 1.46, "C6–C8": 1.46, "C2–C10": 1.43, "C8–C10": 1.41, "Hf1–N12": 1.87}, "bader_charge_e": -1.07, "bader_charges_e": {"Hf1": 1.15, "C2": -0.12, "C4": -0.17, "C6": -0.27, "C8": -0.17, "C10": -0.13, "N12": -1.41}, "work_function_eV": {"clean": 2.87, "with_it": 3.44}, "d_band_centre_of_the_bonded_atoms_when_clean_eV": 1.44, "largest_move_of_a_slab_atom_Å": 0.33, "wavenumbers_cm-1": "85i 67 68 93 105 150 167 180 222 271 570 578 585 691 707 735 748 765 798 850 855 932 975 1026 1039 1059 1194 1260 1346 1373 1400 2751 3062 3067 3086 3091", "structure_Å": "Hf1 0.00 0.00 2.11; C2 4.34 -2.96 2.53; H3 4.86 -3.91 2.67; C4 2.94 -2.80 2.50; H5 2.20 -3.57 2.72; C6 2.63 -1.37 2.47; H7 1.89 -0.98 3.20; C8 3.93 -0.70 2.46; H9 4.04 0.37 2.67; C10 4.95 -1.67 2.51; H11 6.01 -1.46 2.63; N12 0.82 1.68 2.14; Hf(s) 1.00 2.04 0.18; Hf(s) 2.04 -1.12 -0.01; Hf(s) -2.16 0.96 -0.02; Hf(s) -1.11 -2.13 -0.08; N(s) -0.03 -0.04 -0.02; Hf(s) 4.99 -0.09 -0.07"}}, "run_times": ["a search for a fragment's poses with the learned potential PET-MAD (92 atoms): 985 s on 16 vCPUs (Intel Xeon).", "a search for a step's saddles with the learned potential PET-MAD (92 atoms): 2,660 s on 16 vCPUs (Intel Xeon).", "rev-vdW-DF2 search for a saddle and its ends in our DFT code, with the learned potential PET-MAD choosing the steps (92 atoms): 2,188 s on 16 vCPUs (Intel Xeon).", "rev-vdW-DF2 relaxation of a slab in our DFT code (80 atoms): 41 s on 16 vCPUs (AMD EPYC).", "rev-vdW-DF2 single point on a slab in our DFT code, with a search for lower electronic states, 3 runs (80 to 92 atoms): 50 to 641 s each on 16 vCPUs (AMD EPYC, Intel Xeon).", "r²SCAN+rVV10 single point on a slab in our DFT code, with a search for lower electronic states, 2 runs (80 to 92 atoms): 185 to 428 s each on 16 vCPUs (AMD EPYC, Intel Xeon).", "optB88-vdW single point on a slab in our DFT code, with a search for lower electronic states, 2 runs (80 to 92 atoms): 68 to 99 s each on 16 vCPUs (AMD EPYC).", "RPBE single point on a slab in our DFT code, with a search for lower electronic states, 2 runs (80 to 92 atoms): 60 to 82 s each on 16 vCPUs (AMD EPYC).", "searches for saddles and their ends with a learned potential, and not DFT (92 atoms): 44 s on one shared H100.", "rev-vdW-DF2 force constants of an adsorbate by finite differences in our DFT code, 2 runs (92 atoms): 1,051 to 2,011 s each on 16 vCPUs (Intel Xeon)."]}